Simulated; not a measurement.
{"formula": "Sc2Ni2Ga", "space_group": "Immm", "property": "orbital make-up of the electronic states", "method": {"name": "r²SCAN, with Löwdin's projections of the states", "program": "our DFT code", "known_error": "In our tests on 61 crystals, our DFT code and VASP agreed within 0.05 eV on a centre and 1 point on a share nine times in ten, but another choice of orbitals often changes a share by 10 to 60% of itself, and typically moves a centre by 0.1 eV, or by 0.3 for an early metal's d and 0.7 for a metal's p."}, "notes": ["Our DFT code projects the states on free atoms' orbitals, made orthogonal by Löwdin's method, and our own script averages over energy, so counts and shares are approximate.", "A shell's centre is the mean energy of the middle 80% of its filled states, over all its element's atoms, and its marks are the means around their 10% and 90% points. Its count includes its share of the bonds, so a formally empty shell has one too.", "Energies are from the Fermi level, and states are counted down to −12 eV, or −17 for Sc 3d, Ga 4s and Ga 4p. A shell may have gaps between its marks, so its centre is a mean and needn't be a level. Weight in a distant band can pull a mark far out, and the centre too.", "Densities of states are of both spins, and are converged to about 5%, except beside narrow peaks and in dips. Those at the Fermi level are averaged over about 0.1 eV, so beside a steep edge they take in its tail.", "The rest of the states lies in shells that aren't named, such as most elements' outer s, or in no orbital, as between the atoms. Most metals' empty p shells aren't projected on, so their neighbours' counts and shares take in part of that weight.", "The d shell of Sc is wide enough to take in part of the neighbours' states, so its weight in the filled states and at the Fermi level can be too high."], "values": {"filled_shells": {"Sc 3d": {"electrons_per_atom": 1.8, "centre_eV": -2.12, "lower_mark_eV": -4.7, "upper_mark_eV": -0.3}, "Ni 3d": {"electrons_per_atom": 8.9, "centre_eV": -2.22, "lower_mark_eV": -3.2, "upper_mark_eV": -1.2}, "Ga 4s": {"electrons_per_atom": 1.3, "centre_eV": -7.15, "lower_mark_eV": -8.4, "upper_mark_eV": -3.1}, "Ga 4p": {"electrons_per_atom": 2.8, "centre_eV": -2.9, "lower_mark_eV": -5.1, "upper_mark_eV": -0.4}}, "states_at_the_fermi_level_per_eV_per_atom": 0.57, "mean_states_per_eV_per_atom_in_ranges_from_the_fermi_level": {"−1.5 to 0 eV": 0.76, "−0.3 to 0 eV": 0.62, "0 to 0.3 eV": 0.6, "0 to 1.5 eV": 0.9}, "shares_at_the_fermi_level_percent": {"Sc 3d": 39, "Ni 3d": 30, "Ga 4p": 21, "Ga 4s": 1, "the rest": 10}, "states_at_the_fermi_level_per_eV_per_atom_of_its_element": {"Sc 3d": 0.56, "Ni 3d": 0.42, "Ga 4s": 0.02, "Ga 4p": 0.59}}, "structure": {"cell": {"a": 4.079, "b": 5.107, "c": 7.561}, "sites": [["Sc", "4i", 0, 0, 0.2972], ["Ni", "4g", 0, 0.2691, 0], ["Ga", "2b", 0, 0.5, 0.5]], "relaxed_in": "r²SCAN", "starting_structure": "a calculated one from the Open Quantum Materials Database"}, "ground_state": {"method": "r²SCAN", "program": "our DFT code", "energy_above_hull_meV_per_atom": 0, "magnetic_order": "none"}, "notes_on_the_results": {"notes": ["Within 1.5 eV of the Fermi level the density of states, per eV and atom and averaged over about 0.1 eV, is highest (1.29) at +1.30 eV. Within 1.5 eV of the Fermi level it is lowest (0.55) at +0.10 eV."]}, "run_times": {"this_property": ["Our DFT code, r²SCAN single point with density of states (5 atoms, 11×11×11 k-mesh, 21×21×21 k-mesh for the density of states): 28 s on 16 vCPUs (AMD EPYC)."]}}